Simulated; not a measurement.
{"formula": "NiAuSe4", "space_group": "P2/m", "property": "Bader charges", "method": {"name": "r²SCAN, with Bader's analysis of the density", "program": "our DFT code", "known_error": "In our tests on over 100 crystals, our DFT code's and VASP's mean charges of an element differed by 0.01 e in the median, and by about 0.3 e at most, in perchlorates, where our DFT code's match a calculation with all the electrons."}, "notes": ["A Bader charge is not an oxidation state: in a salt it's usually smaller, and in an alloy it also counts how the atoms share the space.", "Our own script averages the atoms' charges, and gives any maximum of the density on a bond between two like atoms of a non-metal or metalloid to those atoms.", "Electrons between the atoms, as in an electride, count as an atom's unless the density has a maximum there.", "The values leave out spin–orbit coupling.", "The remaining notes are on the crystal's structure and ground state.", "Without a U, r²SCAN can turn an insulating sulfide or selenide with moments into a metal, as r²SCAN did GaV₄S₈ in our tests, though most such metals had no gap in HSE06 either.", "r²SCAN can give a metal moments that are too large, or that the real one lacks, and can choose the wrong order."], "structure": {"cell": {"a": 4.894, "b": 3.691, "c": 7.164, "beta": 88.73}, "sites": [["Ni", "1a", 0, 0, 0], ["Au", "1f", 0, 0.5, 0.5], ["Se", "2m", 0.208, 0, 0.6848], ["Se", "2n", 0.3025, 0.5, 0.0987]], "relaxed_in": "r²SCAN", "starting_structure": "a calculated one from the Alexandria database"}, "values": {"mean_charges_e": {"Ni": 0.58, "Au": 0.16, "Se": -0.18}, "mean_basin_volumes_Å3": {"Ni": 11.2, "Au": 22.4, "Se": 24.0}}, "ground_state": {"method": "r²SCAN", "program": "our DFT code", "energy_above_hull_meV_per_atom": 11, "magnetic_order": "ferromagnetic"}, "run_times": {"this_property": ["Our DFT code, r²SCAN single point with Bader charges (6 atoms, 768 k-points, spin-polarised): 54 s on 16 vCPUs (AMD EPYC)."]}}